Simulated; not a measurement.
{"material": "amorphous SiO₂/largely crystalline HfO₂ with an oxide layer of 75% Y and 25% Eu", "family": "dipole layers between amorphous silica and largely crystalline hafnia", "design": {"dopant": "Y", "codopant": "Eu", "share": 25}, "added_cations_1e14_per_cm2": {"Eu": 1.81, "Y": 5.44}, "method": "Learned potentials made this structure. NEP89 quenched the two films, and PET-MAD relaxed them, and then, with every mass set to 25 u, melted the middle of the stack at 5000 K, held it at 3200 K for 4.5 ps, cooled it to 1400 K in 9 ps and then to 100 K, and relaxed it. r²SCAN in VASP at 420 eV (PAW, Γ point, dipole correction) then relaxed it for up to 12 steps, towards 0.12 eV/Å. Atoms tagged 0 stayed where the potentials put them, and those tagged 2 moved as one body. A threshold shift is the vacuum step of a blank, which is the same stack with a layer of HfO₂, less this stack's. The learned potential is poor for open 4f shells, so it melted Y in place of Eu, and only the DFT relaxation tells the two apart. There Eu is trivalent, with its 4f electrons held in the core, so their levels are left out of the gap. Our DFT code has no PAW file of Eu, Gd or Yb with 4f in the core, so VASP calculated these cells. The undoped ones are our DFT code's.", "check_against_measurements": "This method missed its check: for six elements, differences between mean shifts were 0.32 V off, where 0.25 was allowed and predicting no change gives 0.44. That supports a large change's direction, and not its size. The other quantities are unchecked. No measured shift was compared for Eu. Measured with Y alone, in other stacks: −0.14 V for 0.1 nm of its oxide, and −0.22 V for 0.7 nm (Zheng et al., IEEE Transactions on Electron Devices, 2022).", "limits": "There is no silicon channel, gate metal or fixed charge, and the layer was put at the interface by hand. The potentials have no explicit long-range electrostatics. PET-MAD's energies favour large dipoles more than r²SCAN's do, so it probably exaggerates differences between layers. The slab's free faces can set its gap. The melt's height is fixed by an assumed volume for each oxide, which the added thickness mostly repeats.", "note": "This is one small glass. Its step scatters from glass to glass by 0.6 to 1.2 V, depending on the layer, so only the mean of many is a prediction. A state's shares are of its weight inside VASP's PAW spheres, and another division would give other shares.", "zero_of_the_shifts": "The blank only adds HfO₂ to HfO₂, which should shift nothing, yet its vacuum step lies 0.26 ± 0.05 V from that of the stack with no layer, for an unknown cause. So the zero of these shifts is unsure by about that much, and those from the blank were mostly more negative than the measured ones.", "threshold_shift_of_all_cells_V": {"mean": -0.601, "standard_error": 0.073, "cells": 128, "mean_from_the_stack_with_no_layer": -0.336}, "r2SCAN": {"vacuum_step_hafnia_less_silica_eV": -0.25, "slab_gap_eV": 3.513, "highest_filled_state_shares": {"O": 0.92, "Si": 0.0, "Hf": 0.04, "Eu": 0.02, "Y": 0.02}, "lowest_empty_state_shares": {"O": 0.49, "Si": 0.43, "Hf": 0.0, "Eu": 0.01, "Y": 0.07}, "threshold_shift_V": -1.426, "largest_force_left_eV_per_angstrom": 0.655, "dopants": {"Eu": {"effective_coordination_number": 5.12, "oxygen_bond_angstrom": 2.306, "share_of_its_oxygens_on_Si": 0.5, "share_of_its_oxygens_on_Hf": 0.6}, "Y": {"effective_coordination_number": 4.87, "oxygen_bond_angstrom": 2.249, "share_of_its_oxygens_on_Si": 0.62, "share_of_its_oxygens_on_Hf": 0.5}}, "Si_O_Si_bridges": 38, "oxygens_on_one_Si": 20, "O_O_bonds": 0}, "structure_from_the_learned_potentials": {"cell_angstrom": [10.5, 10.5, 29.0], "elements": "O O O O Si O O Si Si Si O O Si O O O O Si Si O O O O O Si Si O Si O O O O O Si Si Si O Si Si Si Si O O O O O O Si O O O O O O O O O O Si Si Si O O Si O O Si O O O Si O O O Hf O O Hf O O O Hf O O Hf O Hf Hf O O O O Hf Hf Hf O O O Hf Hf O O O O O O O Hf Hf Hf Hf O O Hf Hf O O O O Hf O O Hf Hf O Hf O Hf O O O Hf O O O O O O Hf O O O O O O Eu O Y Y O O O O Y Eu O Y Y O O Y O O O", "tags": "01001011111001110110111010011010100000000111001001101010000100000110111021211212122221222112111221122222221111111222111112112112121212122222121111111111111111111111", "positions_angstrom": [[6.782, 2.084, 7.349], [6.994, 2.119, 12.855], [2.41, 1.189, 8.147], [6.141, 0.869, 5.11], [2.602, 7.905, 14.133], [6.708, 7.78, 6.378], [3.68, 8.192, 15.345], [10.453, 0.302, 11.36], [10.219, 5.054, 9.594], [6.582, 0.566, 13.267], [2.219, 3.769, 11.992], [4.824, 8.987, 5.231], [7.979, 6.825, 6.796], [4.434, 2.141, 11.811], [4.846, 6.018, 9.788], [8.755, 5.714, 10.005], [10.348, 5.186, 8.032], [2.457, 0.29, 9.542], [8.129, 7.118, 9.611], [9.706, 1.882, 7.752], [1.422, 0.703, 10.699], [7.787, 10.089, 13.583], [10.368, 3.592, 10.337], [5.014, 4.557, 7.547], [5.109, 0.931, 10.898], [10.426, 5.354, 6.416], [1.465, 5.712, 5.964], [0.756, 4.335, 11.536], [2.166, 9.258, 9.135], [2.702, 5.34, 8.242], [0.816, 5.728, 10.628], [10.083, 3.88, 5.86], [10.459, 1.2, 12.743], [9.359, 0.531, 8.586], [7.016, 2.098, 5.737], [4.957, 0.007, 5.838], [5.346, 5.989, 5.288], [6.513, 0.741, 8.207], [1.21, 9.049, 7.87], [5.143, 7.518, 5.898], [9.977, 2.309, 6.206], [7.309, 7.819, 10.714], [10.077, 9.275, 11.67], [10.418, 4.432, 12.898], [9.336, 6.486, 5.921], [7.905, 10.429, 8.225], [3.907, 0.188, 10.179], [2.366, 6.455, 7.115], [0.948, 1.643, 5.871], [5.832, 10.434, 11.928], [6.116, 1.291, 9.681], [7.331, 5.355, 6.986], [6.676, 8.784, 16.337], [8.602, 1.874, 5.397], [3.807, 3.651, 9.868], [1.222, 7.476, 7.66], [6.362, 3.542, 5.337], [3.753, 7.246, 6.761], [2.174, 0.802, 6.551], [5.146, 0.884, 19.049], [5.979, 4.816, 6.266], [10.334, 9.829, 8.145], [5.356, 10.391, 7.436], [4.13, 4.898, 8.863], [1.809, 9.721, 6.523], [3.339, 7.67, 12.726], [3.801, 3.608, 11.484], [3.577, 0.885, 5.73], [9.422, 0.83, 10.173], [4.643, 4.625, 12.424], [7.362, 9.486, 17.697], [8.545, 7.534, 8.116], [7.758, 5.58, 22.064], [2.946, 0.771, 16.7], [2.506, 6.7, 22.36], [2.686, 7.165, 20.205], [2.314, 4.301, 19.919], [9.508, 1.448, 22.362], [0.013, 0.084, 16.122], [7.756, 8.107, 21.872], [0.139, 2.685, 15.184], [4.256, 4.116, 23.46], [4.248, 2.859, 21.877], [6.006, 8.072, 23.823], [2.506, 1.451, 22.362], [6.285, 4.107, 19.46], [6.008, 6.698, 22.355], [4.255, 9.365, 23.458], [2.509, 5.266, 23.89], [4.009, 7.824, 17.907], [6.584, 7.122, 13.44], [0.753, 8.106, 21.874], [7.747, 7.131, 19.277], [3.3, 2.928, 16.827], [4.231, 3.961, 19.907], [6.009, 5.264, 23.884], [0.754, 2.857, 21.879], [6.16, 1.425, 20.173], [8.017, 2.948, 19.738], [6.007, 1.449, 22.36], [9.507, 2.821, 23.832], [2.504, 8.073, 23.83], [6.006, 0.013, 23.887], [2.507, 0.015, 23.888], [4.256, 0.334, 22.068], [7.756, 2.856, 21.876], [6.592, 8.85, 19.064], [0.67, 3.134, 19.837], [6.31, 4.389, 17.31], [0.884, 7.632, 19.487], [4.522, 8.171, 19.72], [4.017, 10.214, 19.403], [8.092, 1.83, 15.248], [0.756, 9.362, 23.459], [7.757, 9.361, 23.457], [9.507, 0.011, 23.888], [8.909, 7.433, 14.902], [9.546, 1.705, 20.235], [8.308, 0.29, 17.719], [9.269, 1.684, 16.709], [0.94, 9.508, 18.963], [7.757, 0.332, 22.07], [3.28, 6.437, 16.661], [6.985, 6.706, 15.364], [9.506, 8.07, 23.826], [2.079, 0.535, 18.638], [5.894, 6.75, 20.227], [7.758, 4.115, 23.457], [4.263, 4.739, 18.034], [9.506, 5.264, 23.886], [0.982, 2.176, 18.027], [0.757, 4.113, 23.463], [2.237, 4.592, 16.55], [6.005, 2.824, 23.828], [5.092, 5.942, 15.947], [0.757, 0.33, 22.069], [0.759, 5.579, 22.07], [2.505, 2.823, 23.834], [9.508, 6.698, 22.357], [4.248, 8.109, 21.874], [7.122, 4.651, 15.182], [4.256, 5.582, 22.069], [4.125, 2.19, 18.747], [1.193, 7.148, 17.57], [1.479, 9.08, 14.316], [1.377, 0.817, 14.683], [9.571, 6.946, 20.146], [10.337, 8.405, 16.275], [5.517, 3.167, 14.205], [7.945, 3.072, 17.706], [7.318, 6.127, 17.587], [5.841, 0.329, 17.71], [2.006, 6.497, 14.782], [9.038, 2.678, 13.578], [1.505, 4.33, 14.544], [8.693, 8.356, 17.895], [5.071, 6.806, 11.847], [8.51, 8.306, 12.863], [5.204, 2.962, 16.318], [2.135, 1.541, 20.302], [4.79, 9.945, 16.016], [9.504, 4.236, 19.704], [5.41, 0.765, 14.385], [3.015, 2.74, 14.765]]}, "structure_after_r2SCAN": {"cell_angstrom": [10.5, 10.5, 29.0], "elements": "O O O O Si O O Si Si Si O O Si O O O O Si Si O O O O O Si Si O Si O O O O O Si Si Si O Si Si Si Si O O O O O O Si O O O O O O O O O O Si Si Si O O Si O O Si O O O Si O O O Hf O O Hf O O O Hf O O Hf O Hf Hf O O O O Hf Hf Hf O O O Hf Hf O O O O O O O Hf Hf Hf Hf O O Hf Hf O O O O Hf O O Hf Hf O Hf O Hf O O O Hf O O O O O O Hf O O O O O O Eu O Y Y O O O O Y Eu O Y Y O O Y O O O", "tags": "01001011111001110110111010011010100000000111001001101010000100000110111021211212122221222112111221122222221111111222111112112112121212122222121111111111111111111111", "positions_angstrom": [[6.782, 2.084, 7.349], [7.244, 1.777, 12.792], [2.41, 1.189, 8.147], [6.141, 0.869, 5.11], [2.836, 7.608, 13.96], [6.708, 7.78, 6.378], [3.766, 7.983, 15.275], [10.42, 0.029, 11.222], [10.466, 5.148, 9.617], [6.771, 0.221, 13.099], [2.351, 3.488, 11.938], [4.824, 8.987, 5.231], [7.979, 6.825, 6.796], [4.615, 2.063, 11.806], [4.855, 5.991, 9.777], [9.27, 6.135, 10.187], [10.348, 5.186, 8.032], [2.486, 0.249, 9.51], [8.48, 7.439, 9.72], [9.706, 1.882, 7.752], [1.386, 0.551, 10.633], [7.853, 9.591, 13.323], [10.418, 3.624, 10.259], [5.014, 4.557, 7.547], [5.187, 0.84, 10.864], [10.426, 5.354, 6.416], [1.465, 5.712, 5.964], [0.91, 4.143, 11.492], [2.25, 9.22, 9.069], [2.702, 5.34, 8.242], [1.199, 5.557, 10.654], [10.083, 3.88, 5.86], [10.47, 0.684, 12.71], [9.359, 0.531, 8.586], [7.016, 2.098, 5.737], [4.957, 0.007, 5.838], [5.346, 5.989, 5.288], [6.513, 0.741, 8.207], [1.21, 9.049, 7.87], [5.143, 7.518, 5.898], [9.977, 2.309, 6.206], [7.38, 7.816, 10.732], [10.013, 8.929, 11.101], [10.587, 4.136, 12.865], [9.336, 6.486, 5.921], [7.905, 10.429, 8.225], [3.916, 0.214, 10.166], [2.366, 6.455, 7.115], [0.948, 1.643, 5.871], [5.911, 10.247, 11.762], [6.147, 1.307, 9.664], [7.331, 5.355, 6.986], [7.114, 8.242, 16.156], [8.602, 1.874, 5.397], [3.869, 3.591, 9.818], [1.222, 7.476, 7.66], [6.362, 3.542, 5.337], [3.753, 7.246, 6.761], [2.174, 0.802, 6.551], [5.714, 0.401, 18.832], [5.979, 4.816, 6.266], [10.334, 9.829, 8.145], [5.356, 10.391, 7.436], [4.13, 4.898, 8.863], [1.809, 9.721, 6.523], [3.722, 7.588, 12.636], [3.934, 3.51, 11.431], [3.577, 0.885, 5.73], [9.402, 0.802, 10.172], [4.779, 4.511, 12.361], [7.805, 8.967, 17.508], [8.545, 7.534, 8.116], [8.381, 5.018, 21.783], [3.564, 0.321, 16.515], [3.129, 6.137, 22.08], [3.282, 6.612, 19.945], [2.965, 3.782, 19.7], [10.131, 0.885, 22.081], [0.661, -0.361, 16.125], [8.379, 7.544, 21.591], [0.459, 2.228, 15.08], [4.879, 3.553, 23.18], [4.871, 2.297, 21.597], [6.629, 7.51, 23.543], [3.129, 0.888, 22.081], [6.937, 3.524, 19.257], [6.631, 6.136, 22.075], [4.878, 8.802, 23.178], [3.132, 4.703, 23.61], [4.592, 7.308, 17.663], [7.07, 6.65, 13.293], [1.376, 7.543, 21.594], [8.297, 6.595, 19.049], [3.771, 2.537, 16.764], [4.902, 3.618, 19.726], [6.632, 4.702, 23.603], [1.377, 2.294, 21.598], [6.792, 0.839, 19.938], [8.678, 2.4, 19.524], [6.63, 0.886, 22.08], [10.13, 2.258, 23.551], [3.127, 7.51, 23.549], [6.629, -0.55, 23.606], [3.13, -0.548, 23.607], [4.879, -0.229, 21.787], [8.379, 2.294, 21.595], [7.097, 8.301, 18.889], [1.341, 2.626, 19.594], [6.917, 3.745, 17.133], [1.466, 7.113, 19.289], [5.098, 7.652, 19.471], [4.58, 9.705, 19.134], [8.531, 1.071, 15.092], [1.379, 8.799, 23.178], [8.38, 8.798, 23.176], [10.13, -0.552, 23.608], [9.316, 6.995, 14.804], [10.202, 1.16, 19.942], [8.854, -0.304, 17.576], [9.722, 1.092, 16.521], [1.565, 8.973, 18.77], [8.38, -0.231, 21.789], [3.705, 6.1, 16.376], [7.397, 6.22, 15.228], [10.129, 7.507, 23.546], [2.686, 0.001, 18.38], [6.428, 6.151, 19.957], [8.381, 3.552, 23.176], [4.914, 4.232, 17.829], [10.128, 4.701, 23.605], [1.83, 1.811, 17.774], [1.38, 3.55, 23.182], [2.781, 4.246, 16.418], [6.628, 2.261, 23.548], [5.417, 5.629, 15.464], [1.38, -0.233, 21.788], [1.382, 5.016, 21.789], [3.128, 2.261, 23.553], [10.131, 6.135, 22.076], [4.871, 7.546, 21.593], [7.605, 4.126, 15.013], [4.878, 5.02, 21.788], [4.767, 1.743, 18.568], [1.693, 6.673, 17.35], [1.57, 8.633, 14.017], [1.814, 0.414, 14.503], [10.142, 6.412, 19.88], [10.816, 7.946, 16.132], [5.676, 2.891, 14.013], [8.536, 2.511, 17.485], [7.729, 5.579, 17.364], [6.416, -0.193, 17.494], [2.368, 6.132, 14.529], [9.21, 2.381, 13.615], [1.817, 3.942, 14.471], [9.145, 7.789, 17.679], [5.426, 6.67, 11.769], [8.876, 7.876, 12.819], [5.668, 2.532, 16.098], [2.732, 0.993, 20.04], [5.266, 9.492, 15.807], [10.148, 3.684, 19.424], [5.612, 0.423, 14.221], [3.371, 2.353, 14.672]]}, "run_times": ["melt and quench of 2 cells with the learned potential PET-MAD, 64 runs (164 atoms): 2,312 to 5,777 s each on 4 vCPUs (AMD EPYC, Intel Xeon).", "r²SCAN relaxation in VASP, 128 runs (164 atoms): 1,114 to 4,416 s each on 16 vCPUs (AMD EPYC, Intel Xeon).", "HSE06 single point in VASP, 4 runs (164 atoms): 1,417 to 2,151 s each on 16 vCPUs (AMD EPYC)."]}